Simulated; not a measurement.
{"formula": "BaYAgO3", "space_group": "P2_1/m", "property": "effective masses", "method": {"name": "r²SCAN without spin–orbit coupling or phonons, as the bare bands' conductivity masses, averaged over each edge's carriers at 300 K", "program": "The DFT code and BoltzTraP2 26.3.1", "known_error": "We have no test on bands as narrow as its holes', whose masses depend strongly on the functional, and whose real carriers often hop as small polarons, while in our tests the electrons' masses of 12 semiconductors were 8% off HSE06's."}, "notes": ["A carrier's mass is the harmonic mean over directions.", "The distance to the next band is the least at one k-point, among the states within 0.1 eV of the edge.", "Coordinates of k are in the reciprocal axes of the conventional cell.", "The remaining notes are on the crystal's structure and ground state.", "r²SCAN puts Cu's and Ag's filled d levels too high, so such a compound's gap is typically 0.8 to 1.5 eV too narrow, and can close."], "structure": {"cell": {"a": 6.893, "b": 3.608, "c": 9.23, "beta": 104.18}, "sites": [["Ag", "2e", 0.1848, 0.25, 0.0023], ["Ba", "2e", 0.4601, 0.25, 0.6918], ["Y", "2e", 0.0376, 0.25, 0.3439], ["O", "2e", 0.131, 0.25, 0.7741], ["O", "2e", 0.2825, 0.25, 0.2306], ["O", "2e", 0.8083, 0.25, 0.4976]], "relaxed_in": "r²SCAN", "starting_structure": "a calculated one from the Alexandria database"}, "values": {"electron_mass_mₑ": 0.81, "electron_masses_by_direction_mₑ": {"at 17° from c": 0.56, "along b": 0.89, "at 17° from the normal to the bc plane": 1.2}, "electron_density_of_states_mass_mₑ": 0.81, "effective_density_of_conduction_states_at_300_K_per_cm3": 1.8e+19, "conduction_bottom_at": "Γ", "distance_to_the_next_conduction_band_eV": 0.7, "hole_mass_mₑ": 3.1, "hole_masses_by_direction_mₑ": {"along b": 1.4, "along a": 4.3, "normal to the ab plane": 34}, "hole_density_of_states_mass_mₑ": 8.6, "effective_density_of_valence_states_at_300_K_per_cm3": 6.3e+20, "valence_top_at": "near k = (0.03, 0.31, 0.47)", "distance_to_the_next_valence_band_eV": 0.0}, "ground_state": {"method": "r²SCAN", "program": "dft", "energy_above_hull_meV_per_atom": 62, "magnetic_order": "none"}, "run_times": {"this_property": ["r²SCAN single point with band energies, 5 runs (12 atoms, 48 k-points): from 9 s (bands at 72 k-points) to 17 s (bands at 320 k-points) on 16 vCPUs (AMD EPYC), summing to 67 s.", "r²SCAN single point with band energies (12 atoms, 48 k-points, bands at 1 k-point): 10 s on 4 vCPUs (AMD EPYC).", "BoltzTraP2, band interpolation and Boltzmann transport (12 atoms, 7 bands, 585 irreducible k-points): 8 s on 4 vCPUs (AMD EPYC).", "Together these used 19 vCPU-minutes."]}}